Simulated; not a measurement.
{"about": "The threshold displacement energy is the least kinetic energy that one atom of a crystal has to be given for a defect to be left behind. It decides which ions and electrons damage the crystal in plasma etching, ion implantation and electron microscopy, and it depends strongly on the direction of the kick.", "case": "Si, bonded to 4 C, in SiC (4H structure), kicked in one direction (about 3° off [0 0 0 1], 3° from pointing at a bonded neighbour)", "series": ["Displacing Si, bonded to 4 C, in SiC (4H structure), as the kick's direction (indexed in hexagonal axes) changes", "Displacing an atom A, bonded to 4 X, in crystals AX of the 4H structure, with the kick's direction fixed (about 3° off [0 0 0 1], 3° from pointing at a bonded neighbour), as the crystal changes"], "method": "Born–Oppenheimer molecular dynamics in r²SCAN, in VASP (plane waves to 400 eV, the PAW files Si_GW, C_GW_new, the Γ point alone, no spin, and Gaussian smearing of 0.1 eV), in a cell of 192 atoms at the lattice constants of r²SCAN. One atom of the relaxed crystal is given the kick, and our own velocity Verlet integrator moves the atoms on VASP's forces. Friction on the half of the atoms that lie farthest from the kick stands in for the rest of the crystal. A trajectory ends once every atom is back on a site of its own element, though not necessarily its first one, or once the damage has stopped changing. What is left is then relaxed, and counts as damage if an atom is still out of place and the cell lies over 0.5 eV above the perfect one. The kick is raised in strides of 20%, or more while no atom gets far, and the first stride that leaves damage is halved. Where an atom first went over 1.8 bonds and came back, at under two thirds of the threshold, the kicks 9.5% on either side are tried too. Of this element's two sites, the struck one is that with an atom of the other element 3.15 Å away along c.", "limits": "The nuclei are classical and start at rest, with no thermal or zero-point motion, which would blur the threshold. The electrons stay in their lowest state without spin, so excited states and doping play no part. The cell as a whole is neutral, though a vacancy and an interstitial in it can take opposite charges. Damage counts as lasting if it's still there at the end, however small the barrier to its healing, so much of it may not survive at room temperature. A stronger kick doesn't always leave more damage, and a narrow window of damage can be missed between the kicks that were tried, or below them.", "tests_of_the_method": "The cell's size, the friction and the rules for ending a trajectory were tested without DFT, on 180 thresholds in eight classical models of Si, diamond, SiC, GaN, CdTe, quartz and MgO, against longer runs in cells of about 4,000 atoms with no friction, and with the damage relaxed in both. Of the thresholds for any damage, 60% were the same and 86% within 20%, but 8% differed by over a factor of 1.5, and those for a vacancy and an interstitial did about as well. In the same models a search in steps of 9.5% found a lower window of damage in a tenth of the cases, a median 30% lower. The PAW files' errors at short range are from two free atoms' energy in r²SCAN, in VASP at 400 eV, less that with all electrons, in PySCF. Of 24 relaxed vacancy–interstitial pairs that were drawn at random (in Al2O3, AlN, GaAs, Ge, MgO, Si3N4, SiC, SiGe, SiO2), and run for 0.5 ps at about 250 K, 24 lasted. ", "lab_check": "In tetrahedral semiconductors this method passed its check against measurements. It sets r²SCAN's least threshold for a vacancy and an interstitial, over 10 to 16 directions, against one study's least threshold for each atom, as measured by irradiation with electrons: Si in Si, 10.4 against 12.9 eV (−19%, Loferski and Rappaport, Phys. Rev. 111, 432 (1958)); Ge in Ge, 9.52 against 14.5 eV (−34%, Loferski and Rappaport, Phys. Rev. 111, 432 (1958)); C in diamond, 31.1 against 35 eV (−11%, Phys. Rev. B 14, 3690 (1976)); C in SiC (3C), 18 against 21 eV (−14%, Limoge, C. R. Physique 9, 370 (2008)); As in GaAs, 10.4 against 10 eV (+4%, Barry et al., IEEE Trans. Nucl. Sci. 37, 1726 (1990)); P in InP, 10.4 against 8 eV (+30%, Massarani and Bourgoin, Phys. Rev. B 34, 2470 (1986)); Ga in GaN, 23.7 against 19 eV (+25%, IEEE Trans. Nucl. Sci. (2002)). The median error is 19%, against a pass mark of 25%. Of the 13 pairs whose measured values differ by a factor of 1.5 or more, 11 are in the right order, against a mark of 80%, and the error in their log ratios is 32% of those ratios' size, against a mark of 50%. Our rule for an empty site was changed after InP's first results had been seen. That is 7 of the 14 atoms that were planned, and the rest were left out for their cost and their little use in chips. Indium in InP wasn't among them, as its two measurements disagree (3 to 4 eV, and 6.7), but our 10.4 eV is at least 55% over both, and with 6.7 the pairs' order would just miss its mark. Our damage may be among any element and has to last only a picosecond or less, whereas a measurement is put down to one element, and sees only defects that last far longer.", "crystal_in_r²SCAN": {"name": "SiC (4H structure)", "axes_in_which_directions_are_indexed_Å": {"a": [3.077, 0.0, 0.0], "b": [-1.539, 2.665, 0.0], "c": [0.0, 0.0, 10.075]}, "volume_per_atom_Å³": 10.33, "masses_Da": {"Si": 28.08, "C": 12.01}, "shortest_distance_between_the_supercell's_images_Å": 13.7, "the_struck_atom's_bonds_Å": {"C": [1.88, 1.88, 1.88, 1.89]}, "the_struck_atom's_Bader_charge": 2.74, "mean_Bader_charges": {"Si": 2.74, "C": -2.74}}, "direction": {"name": "about 3° off [0 0 0 1], 3° from pointing at a bonded neighbour", "unit_vector": [0.003, 0.052, 0.999], "atoms_near_its_line": [{"element": "C", "ahead_Å": 1.89, "aside_Å": 0.1}, {"element": "Si", "ahead_Å": 2.46, "aside_Å": 1.85}, {"element": "Si", "ahead_Å": 2.47, "aside_Å": 1.84}, {"element": "Si", "ahead_Å": 2.61, "aside_Å": 1.64}, {"element": "C", "ahead_Å": 4.5, "aside_Å": 1.54}]}, "threshold_displacement_energy_in_r²SCAN": {"for_any_lasting_damage": {"eV": 59.0, "between_eV": [56.3, 61.6]}, "for_a_vacancy_and_an_interstitial": {"eV": 64.5, "between_eV": [61.6, 67.5]}, "about": "Each is the middle of the two kicks that it lies between. The second needs an empty site: one that is left over when as many sites as possible are each given an atom of their own, within 0.8 of their shortest bond, or 0.65 for an atom of another element that has a nearer site. The second is usually sought up to three times the first, or 153 eV. The first also counts switched bonds and swapped atoms, if they cost over 0.5 eV. Either counts damage among any of the crystal's elements, and not only the struck one."}, "kicks_tried_in_r²SCAN": [{"kick_eV": 11.9, "outcome": "no damage: the crystal healed", "farthest_move_of_the_struck_atom_Å": 0.79, "most_kinetic_energy_of_another_atom_eV": 5.3, "fs": 78, "steps": 41, "drift_in_energy_as_percent_of_the_kick": 0.6}, {"kick_eV": 14.3, "outcome": "no damage: the crystal healed", "farthest_move_of_the_struck_atom_Å": 1.1, "most_kinetic_energy_of_another_atom_eV": 6.8, "fs": 155, "steps": 70, "drift_in_energy_as_percent_of_the_kick": 0.1}, {"kick_eV": 17.2, "outcome": "no damage: the crystal healed", "farthest_move_of_the_struck_atom_Å": 1.24, "most_kinetic_energy_of_another_atom_eV": 8.6, "fs": 151, "steps": 74, "drift_in_energy_as_percent_of_the_kick": 0.1}, {"kick_eV": 20.6, "outcome": "no damage: the crystal healed", "farthest_move_of_the_struck_atom_Å": 1.33, "most_kinetic_energy_of_another_atom_eV": 10.7, "fs": 134, "steps": 79, "drift_in_energy_as_percent_of_the_kick": 0.0}, {"kick_eV": 24.8, "outcome": "no damage: the crystal healed", "farthest_move_of_the_struck_atom_Å": 1.38, "most_kinetic_energy_of_another_atom_eV": 13.6, "fs": 136, "steps": 85, "drift_in_energy_as_percent_of_the_kick": 0.0}, {"kick_eV": 29.7, "outcome": "no damage: the crystal healed", "farthest_move_of_the_struck_atom_Å": 1.32, "most_kinetic_energy_of_another_atom_eV": 17.0, "fs": 140, "steps": 90, "drift_in_energy_as_percent_of_the_kick": -0.3}, {"kick_eV": 35.7, "outcome": "no damage: the crystal healed", "farthest_move_of_the_struck_atom_Å": 1.48, "most_kinetic_energy_of_another_atom_eV": 21.2, "fs": 87, "steps": 76, "drift_in_energy_as_percent_of_the_kick": -0.1}, {"kick_eV": 42.8, "outcome": "no damage: the crystal healed", "farthest_move_of_the_struck_atom_Å": 1.68, "most_kinetic_energy_of_another_atom_eV": 26.4, "fs": 92, "steps": 87, "drift_in_energy_as_percent_of_the_kick": -0.4}, {"kick_eV": 51.4, "outcome": "no damage: the crystal healed", "farthest_move_of_the_struck_atom_Å": 1.89, "most_kinetic_energy_of_another_atom_eV": 32.8, "fs": 156, "steps": 121, "drift_in_energy_as_percent_of_the_kick": -0.3}, {"kick_eV": 56.3, "outcome": "no damage: the crystal healed", "farthest_move_of_the_struck_atom_Å": 2.03, "most_kinetic_energy_of_another_atom_eV": 36.5, "fs": 374, "steps": 212, "drift_in_energy_as_percent_of_the_kick": -1.3}, {"kick_eV": 61.6, "outcome": "damage with no empty site (atoms on another element's site: 1 C and 1 Si)", "farthest_move_of_the_struck_atom_Å": 2.44, "most_kinetic_energy_of_another_atom_eV": 40.5, "stored_energy_eV": 5.95, "fs": 884, "steps": 464, "drift_in_energy_as_percent_of_the_kick": -0.6}, {"kick_eV": 67.5, "outcome": "damage (empty sites: 1 C; atoms between sites or sharing one: 2 C; atoms on another element's site: 1 C and 1 Si)", "farthest_move_of_the_struck_atom_Å": 5.08, "most_kinetic_energy_of_another_atom_eV": 45.0, "stored_energy_eV": 17.59, "fs": 349, "steps": 195, "drift_in_energy_as_percent_of_the_kick": -0.6}, {"kick_eV": 74.0, "outcome": "damage (empty sites: 1 C; atoms between sites or sharing one: 2 C; atoms on another element's site: 1 C and 1 Si)", "farthest_move_of_the_struck_atom_Å": 4.74, "most_kinetic_energy_of_another_atom_eV": 50.0, "stored_energy_eV": 17.53, "fs": 357, "steps": 200, "drift_in_energy_as_percent_of_the_kick": -0.6}], "course_of_the_weakest_damaging_kick_in_r²SCAN": {"kick_eV": 61.6, "columns": ["fs", "the struck atom's distance from its site, Å", "its kinetic energy, eV", "the cell's potential energy, eV"], "rows": [[3.29, 0.66, 49.29, 11.32], [4.99, 0.94, 27.45, 23.23], [7.29, 1.17, 9.14, 15.61], [10.86, 1.4, 4.63, 17.99], [16.66, 1.69, 2.73, 24.97], [24.48, 1.97, 1.41, 26.82], [36.92, 2.18, 0.24, 38.89], [56.14, 2.27, 0.15, 46.25], [82.6, 2.44, 0.18, 36.82], [123.22, 1.69, 1.51, 24.68], [183.95, 1.25, 0.84, 23.63], [276.5, 1.94, 0.68, 21.35], [414.27, 1.59, 0.09, 17.0], [621.47, 1.79, 0.04, 13.34]], "highest_potential_energy": {"eV": 46.61, "as_percent_of_the_kick": 76, "fs": 63.6, "the_struck_atom's_distance_from_its_site_Å": 2.28}, "most_kinetic_energy_of_another_atom": {"element": "C", "eV": 40.48, "fs": 9.1}, "closest_approaches_Å": {"C–C": 1.2, "C–Si": 1.06, "Si–Si": 1.83}, "error_of_the_PAW_files_for_two_free_atoms_that_close_as_percent_of_the_kick": {"C–C": 0.0, "C–Si": 0.5}}, "what_it_leaves_in_r²SCAN": {"kick_eV": 61.6, "the_struck_atom_ends": "on a site of C, 1.6 Å from its start", "empty_sites": [], "atoms_out_of_place": 2, "those_atoms": [{"atom": "another C (number 100)", "moved_Å": 2.12, "nearest_site": "Si", "from_that_site_Å": 0.23, "neighbours_Å": [["C", 1.65], ["C", 1.65], ["C", 1.65], ["Si", 1.85]]}, {"atom": "the struck Si (number 0)", "moved_Å": 1.62, "nearest_site": "C", "from_that_site_Å": 0.27, "neighbours_Å": [["C", 1.85], ["Si", 2.19], ["Si", 2.19], ["Si", 2.19]]}], "atoms_that_took_a_like_atom's_site": 0, "stored_energy_eV": 5.95, "stored_as_percent_of_the_kick": 10}, "what_the_weakest_kick_that_empties_a_site_leaves_in_r²SCAN": {"kick_eV": 67.5, "the_struck_atom_ends": "on another site of its own element, 5.0 Å from its start", "empty_sites": [{"element": "C", "from_the_struck_atom's_site_Å": 1.89}], "atoms_out_of_place": 4, "those_atoms": [{"atom": "another C (number 100)", "moved_Å": 2.2, "nearest_site": "Si", "from_that_site_Å": 0.32, "from_the_nearest_empty_site_or_its_periodic_image_Å": 2.2, "neighbours_Å": [["C", 1.56], ["C", 1.56], ["C", 1.61]]}, {"atom": "another Si (number 97)", "moved_Å": 2.16, "nearest_site": "C", "from_that_site_Å": 0.27, "from_the_nearest_empty_site_or_its_periodic_image_Å": 5.3, "neighbours_Å": [["C", 1.85], ["Si", 2.16], ["Si", 2.16], ["Si", 2.24], ["Si", 2.29]]}, {"atom": "another C (number 101)", "moved_Å": 2.1, "nearest_site": "C", "from_that_site_Å": 1.08, "from_the_nearest_empty_site_or_its_periodic_image_Å": 6.97, "shares_that_site_with_number": 63, "neighbours_Å": [["C", 1.48], ["Si", 1.77], ["Si", 1.83], ["Si", 1.85]]}, {"atom": "another C (number 63)", "moved_Å": 0.52, "nearest_site": "C", "from_that_site_Å": 0.52, "from_the_nearest_empty_site_or_its_periodic_image_Å": 7.83, "shares_that_site_with_number": 101, "neighbours_Å": [["C", 1.48], ["Si", 1.81], ["Si", 1.82], ["Si", 1.83]]}], "atoms_that_took_a_like_atom's_site": 1, "stored_energy_eV": 17.59, "stored_as_percent_of_the_kick": 26}, "energies_by_method": {"about": "Single points in VASP, without spin, on the r²SCAN structures from the kick of 61.6 eV, each less the perfect cell's energy in the same method. They show how far the methods agree on the energies behind the threshold, and aren't thresholds themselves.", "potential_energy_of_its_highest_frame": {"r²SCAN": {"eV": 46.61}, "PBEsol": {"eV": 43.21, "percent_over_r²SCAN": -7.3}, "RPBE": {"eV": 44.22, "percent_over_r²SCAN": -5.1}, "HSE06": {"eV": 47.23, "percent_over_r²SCAN": 1.3}, "with_other_settings": {"r²SCAN on four k-points": {"eV": 46.55, "percent_over_r²SCAN": -0.1}}, "the_methods_agree_on_its_sign": true}, "energy_stored_in_the_relaxed_damage": {"r²SCAN": {"eV": 5.95}, "PBEsol": {"eV": 5.29, "percent_over_r²SCAN": -11.1}, "RPBE": {"eV": 5.45, "percent_over_r²SCAN": -8.4}, "HSE06": {"eV": 5.77, "percent_over_r²SCAN": -3.1}, "with_other_settings": {"r²SCAN on four k-points": {"eV": 5.96, "percent_over_r²SCAN": 0.1}}, "the_methods_agree_on_its_sign": true}, "spin": "In r²SCAN, a start from parallel moments on the atoms around the damage finds no lower state with spin."}, "projectiles_from_r²SCAN's_threshold_for_any_damage": {"about": "The least energy with which each could hand a free atom of this element 59.0 eV, in one head-on collision. These aren't a real ion's thresholds: it loses energy on its way in and pushes on several atoms at once, but in a compound can hand on more by way of another element's atom.", "ions_eV": {"H": 441.0, "He": 135.0, "B": 73.5, "F": 61.3, "Ar": 60.9, "As": 74.4, "Xe": 102.0}, "electron_keV": 505.0}, "structures": {"about": "Lengths are in Å, positions are Cartesian, and atoms are counted from 0.", "primitive_cell": {"symbols": ["Si", "Si", "Si", "Si", "C", "C", "C", "C"], "cell": [[3.0771, 0.0, 0.0], [-1.5386, 2.6649, 0.0], [0.0, 0.0, 10.075]], "positions": [[1.5386, 2.6649, 10.0748], [0.0, 0.0, 5.0373], [0.0, 1.7766, 2.519], [1.5386, 0.8883, 7.5565], [0.0, 0.0, 1.8881], [0.0, 0.0, 6.9256], [0.0, 1.7766, 4.4136], [1.5386, 0.8883, 9.4511]]}, "struck_atom_of_the_primitive_cell": 0, "supercell_in_primitive_vectors": [[-3, 0, 1], [3, 0, 1], [5, 4, 0]], "struck_atom_of_the_supercell": {"number": 0, "starts_at": [-4.616, 2.665, 20.15]}, "supercell_after_the_kick_of_61.6_eV": {"symbols": ["Si", "Si", "Si", "Si", "C", "C", "C", "C", "Si", "Si", "Si", "Si", "C", "C", "C", "C", "Si", "Si", "Si", "Si", "C", "C", "C", "C", "Si", "Si", "Si", "Si", "C", "C", "C", "C", "Si", "Si", "Si", "Si", "C", "C", "C", "C", "Si", "Si", "Si", "Si", "C", "C", "C", "C", "Si", "Si", "Si", "Si", "C", "C", "C", "C", "Si", "Si", "Si", "Si", "C", "C", "C", "C", "Si", "Si", "Si", "Si", "C", "C", "C", "C", "Si", "Si", "Si", "Si", "C", "C", "C", "C", "Si", "Si", "Si", "Si", "C", "C", "C", "C", "Si", "Si", "Si", "Si", "C", "C", "C", "C", "Si", "Si", "Si", "Si", "C", "C", "C", "C", "Si", "Si", "Si", "Si", "C", "C", "C", "C", "Si", "Si", "Si", "Si", "C", "C", "C", "C", "Si", "Si", "Si", "Si", "C", "C", "C", "C", "Si", "Si", "Si", "Si", "C", "C", "C", "C", "Si", "Si", "Si", "Si", "C", "C", "C", "C", "Si", "Si", "Si", "Si", "C", "C", "C", "C", "Si", "Si", "Si", "Si", "C", "C", "C", "C", "Si", "Si", "Si", "Si", "C", "C", "C", "C", "Si", "Si", "Si", "Si", "C", "C", "C", "C", "Si", "Si", "Si", "Si", "C", "C", "C", "C", "Si", "Si", "Si", "Si", "C", "C", "C", "C"], "cell": [[-9.2314, 0.0, 10.075], [9.2314, 0.0, 10.075], [9.2314, 10.6595, 0.0]], "positions": [[-4.62, 2.66, 21.77], [-6.15, 0.0, 15.11], [-6.15, 1.78, 12.59], [-4.62, 0.91, 17.62], [-6.15, 0.0, 11.96], [-6.15, 0.0, 17.0], [-6.15, 1.78, 14.48], [-4.62, 1.06, 19.52], [-1.58, 2.65, 20.15], [-3.08, 0.0, 15.11], [-3.09, 1.78, 12.59], [-1.54, 0.89, 17.63], [-3.08, 0.0, 11.96], [-3.08, 0.0, 17.0], [-3.08, 1.78, 14.48], [-1.53, 0.88, 19.53], [-3.11, 5.29, 20.15], [-4.62, 2.66, 15.09], [-4.62, 4.44, 12.59], [-3.1, 3.54, 17.62], [-4.62, 2.67, 11.96], [-4.62, 2.66, 16.96], [-4.62, 4.44, 14.48], [-3.23, 3.46, 19.52], [1.58, 2.65, 10.08], [0.0, 0.0, 5.04], [0.04, 1.78, 2.52], [1.54, 0.89, 7.56], [0.01, 0.0, 1.89], [0.0, 0.0, 6.93], [0.01, 1.78, 4.41], [1.53, 0.88, 9.45], [1.53, 2.67, 20.15], [0.0, 0.0, 15.11], [-0.04, 1.78, 12.59], [1.54, 0.89, 17.63], [-0.01, 0.0, 11.96], [0.0, 0.0, 17.0], [-0.01, 1.78, 14.49], [1.54, 0.89, 19.53], [-0.01, 5.33, 20.15], [-1.54, 2.67, 15.11], [-1.54, 4.44, 12.59], [-0.01, 3.56, 17.63], [-1.56, 2.67, 11.96], [-1.55, 2.67, 17.0], [-1.54, 4.44, 14.49], [-0.04, 3.55, 19.52], [-1.55, 7.98, 20.15], [-3.08, 5.33, 15.11], [-3.08, 7.1, 12.59], [-1.54, 6.21, 17.63], [-3.08, 5.33, 11.96], [-3.08, 5.33, 17.0], [-3.08, 7.1, 14.49], [-1.56, 6.19, 19.52], [4.62, 2.67, 20.15], [3.07, -0.01, 15.13], [2.91, 1.68, 12.64], [4.62, 0.89, 17.63], [3.04, -0.07, 11.97], [3.08, -0.01, 17.01], [3.06, 1.77, 14.52], [4.62, 0.89, 19.53], [3.08, 5.33, 20.15], [1.53, 2.67, 15.13], [1.53, 4.44, 12.6], [3.08, 3.55, 17.63], [1.47, 2.66, 11.97], [1.53, 2.67, 17.01], [1.54, 4.44, 14.49], [3.07, 3.55, 19.52], [1.54, 8.0, 20.15], [0.0, 5.33, 15.11], [0.0, 7.1, 12.59], [1.53, 6.22, 17.63], [0.0, 5.32, 11.96], [0.0, 5.33, 17.0], [0.0, 7.11, 14.49], [1.54, 6.22, 19.53], [0.0, 10.65, 20.15], [-1.54, 7.99, 15.11], [-1.52, 9.73, 12.59], [0.0, 8.88, 17.63], [-1.53, 7.97, 11.96], [-1.54, 7.99, 17.0], [-1.53, 9.76, 14.49], [-0.01, 8.87, 19.52], [7.71, 2.67, 20.15], [6.16, -0.01, 15.13], [6.32, 1.68, 12.64], [7.69, 0.89, 17.63], [6.19, -0.07, 11.97], [6.15, -0.01, 17.01], [6.17, 1.77, 14.52], [7.69, 0.89, 19.53], [6.16, 5.33, 20.15], [4.62, 2.66, 15.09], [4.62, 4.63, 12.64], [6.15, 3.55, 17.63], [4.62, 2.66, 9.85], [4.62, 2.67, 16.99], [4.62, 4.46, 14.52], [6.16, 3.55, 19.52], [4.62, 8.0, 20.15], [3.07, 5.34, 15.13], [3.06, 7.14, 12.59], [4.62, 6.22, 17.64], [3.04, 5.39, 11.97], [3.07, 5.33, 17.01], [3.07, 7.11, 14.49], [4.62, 6.22, 19.53], [3.09, 10.7, 20.15], [1.54, 8.0, 15.12], [1.54, 9.78, 12.59], [3.08, 8.89, 17.63], [1.53, 8.01, 11.96], [1.54, 8.0, 17.0], [1.54, 9.77, 14.49], [3.09, 8.91, 19.53], [9.24, 5.33, 20.15], [7.71, 2.67, 15.13], [7.7, 4.44, 12.6], [9.24, 3.56, 17.63], [7.76, 2.66, 11.97], [7.7, 2.67, 17.01], [7.69, 4.44, 14.49], [9.27, 3.55, 19.53], [7.69, 8.0, 20.15], [6.16, 5.34, 15.13], [6.17, 7.14, 12.59], [7.7, 6.22, 17.63], [6.19, 5.39, 11.97], [6.16, 5.34, 17.01], [6.16, 7.11, 14.49], [7.7, 6.22, 19.53], [6.14, 10.7, 20.15], [4.62, 8.0, 15.11], [4.62, 9.78, 12.59], [6.15, 8.89, 17.63], [4.62, 8.0, 11.97], [4.62, 8.0, 17.0], [4.62, 9.77, 14.49], [6.14, 8.91, 19.53], [12.34, 5.3, 20.15], [10.78, 2.66, 15.11], [10.77, 4.44, 12.59], [12.33, 3.54, 17.62], [10.79, 2.67, 11.96], [10.78, 2.67, 17.0], [10.77, 4.44, 14.49], [12.46, 3.46, 19.52], [10.78, 7.98, 20.15], [9.23, 5.33, 15.11], [9.23, 7.1, 12.59], [10.78, 6.21, 17.63], [9.23, 5.32, 11.96], [9.23, 5.33, 17.0], [9.23, 7.11, 14.49], [10.79, 6.19, 19.52], [9.24, 10.65, 20.15], [7.69, 8.0, 15.11], [7.69, 9.78, 12.59], [9.23, 8.88, 17.63], [7.7, 8.01, 11.96], [7.69, 8.0, 17.0], [7.69, 9.77, 14.49], [9.24, 8.87, 19.52], [13.85, 7.99, 20.16], [12.31, 5.33, 15.11], [12.31, 7.1, 12.59], [13.85, 6.21, 17.63], [12.31, 5.33, 11.96], [12.31, 5.33, 17.0], [12.31, 7.1, 14.49], [13.85, 6.22, 19.53], [12.31, 10.66, 20.15], [10.77, 7.99, 15.11], [10.75, 9.73, 12.59], [12.31, 8.88, 17.64], [10.76, 7.97, 11.96], [10.77, 7.99, 17.0], [10.77, 9.76, 14.49], [12.31, 8.88, 19.53], [15.38, 10.66, 20.15], [13.85, 7.99, 15.11], [13.85, 9.76, 12.6], [15.39, 8.88, 17.64], [13.85, 7.99, 11.97], [13.85, 7.99, 17.0], [13.85, 9.77, 14.5], [15.38, 8.88, 19.53]]}}, "run_times": ["r²SCAN relaxation of the crystal's own cell in VASP (8 atoms): 116 s on 16 vCPUs (AMD EPYC).", "r²SCAN relaxation in VASP (192 atoms): 622 s on 32 vCPUs (AMD EPYC).", "a leg of a r²SCAN trajectory in VASP, 34 runs (192 atoms): 663 to 3,927 s each on 32 vCPUs (AMD EPYC, Intel Xeon).", "r²SCAN relaxation after a trajectory, in VASP, 3 runs (192 atoms): 517 to 865 s each on 32 vCPUs (AMD EPYC, Intel Xeon).", "single points in VASP (r²SCAN, PBEsol, RPBE), 3 runs (192 atoms): 147 to 808 s each on 32 vCPUs (AMD EPYC, Intel Xeon).", "single point in VASP (r²SCAN), 4 runs (192 atoms): 217 to 1,007 s each on 32 vCPUs (AMD EPYC, Intel Xeon).", "single points in VASP (r²SCAN, HSE06), 3 runs (192 atoms): 1,071 to 1,487 s each on 32 vCPUs (AMD EPYC, Intel Xeon).", "r²SCAN single point in VASP, with Bader's charges by critic2 (192 atoms): 201 s on 32 vCPUs (AMD EPYC)."]}